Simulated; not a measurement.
{"formula": "ZnAu2(CN)4", "space_group": "C2/c", "property": "lattice thermal conductivity", "of": {"temperature_K": 600}, "method": {"name": "the phonons' Boltzmann equation with three-phonon, four-phonon and isotope scattering, and wave-like tunnelling between branches, on forces from r²SCAN", "program": "The DFT code, phono3py 4.13 and FourPhonon 1.3, with our own scripts for the force constants", "known_error": "In our tests near 300 K, some in PBEsol, crystals that were too anharmonic for this method or had imaginary modes came out at 0.3 to 4 times the measured value."}, "notes": ["An element's sites are numbered in the order in which the structure lists them.", "Wavevectors q are in the reciprocal axes of the conventional cell.", "The values leave out spin–orbit coupling.", "The remaining notes are on the crystal's structure and ground state.", "A real form can lie above another if it is made at high pressure or temperature. DFT can also misrank two forms, as r²SCAN puts rutile above anatase, and hcp Co above bcc.", "The gap in r²SCAN is typically 20 to 30% too narrow, by our tests.", "With spin–orbit coupling a gap in r²SCAN is usually too narrow, so it needn't be nearer the real one than the gap without."], "caution": "Some of these results are doubtful; see the notes after them.", "structure": {"cell": {"a": 9.993, "b": 10.683, "c": 15.686, "beta": 98.73}, "sites": [["Zn", "8f", 0.228, 0.4676, 0.2432], ["Au", "4a", 0, 0, 0], ["Au", "4c", 0.25, 0.25, 0], ["Au", "8f", 0.079, 0.3025, 0.5095], ["C", "8f", 0.0081, 0.3781, 0.0995], ["C", "8f", 0.0881, 0.0051, 0.3956], ["C", "8f", 0.1613, 0.2257, 0.6192], ["C", "8f", 0.2247, 0.3428, 0.8898], ["N", "8f", 0.0685, 0.4202, 0.1618], ["N", "8f", 0.1428, 0.0042, 0.3357], ["N", "8f", 0.2069, 0.1722, 0.681], ["N", "8f", 0.2131, 0.4003, 0.8266]], "relaxed_in": "r²SCAN", "starting_structure": "a measured one from the Crystallography Open Database"}, "values": {"conductivity_W_per_m_K": null}, "ground_state": {"method": "r²SCAN", "program": "dft", "energy_above_hull_meV_per_atom": 281, "magnetic_order": "none"}, "notes_on_the_results": {"notes": ["The conductivity isn't settled, since the calculation gives its phonons a mean width of 53.7% of their frequencies, counting none as over 100%, which is too wide for the method, whose limit is 8%. That width may be the method's error, since the crystal has stiff bonds, with phonons up to 2261 cm⁻¹, and where such bonds swing, as in a molecular ion, this method can overstate four-phonon scattering. Without four-phonon scattering, whose calculated rates are unsure once they are so high, the mean width would be 5.1%. The fitted force constants give no imaginary phonon.", "The solution itself came to 1.29 W/(m K), as a mean over directions. That and the figures below may be far off, and count as no values. In our tests, crystals that were too anharmonic mostly came out at 0.4 to 0.9 times their measured conductivities, but CuI at 4 times. The force constants were fitted to the forces in 70 randomly displaced supercells, with Born charges found by perturbation theory with r²SCAN.", "By direction, the solution came to 0.64 W/(m K) along a, 0.68 along b and 2.50 along c.", "The heat capacity is 1.89 MJ/(m³ K). In displacements as large as classical thermal motion's, the cubic forces are 23% of the harmonic ones. The strongest bonds set that figure, which says little of a loosely held atom. Over all the modes, most of which carry little heat, the phonons' widths are on average 53.7% of their frequencies, and would be 5.1% without four-phonon scattering. Four-phonon collisions make 70% of the scattering of those that carry the heat.", "Half of the heat is carried by phonons below 20 cm⁻¹, and nine tenths below 168, in a spectrum that reaches 2261 and whose widest gap runs from 576 to 2221. Half is carried by free paths of over 1.1 nm, in modes that hold 0.77% of the heat capacity. Half is carried by phonons that are faster than 1.3 km/s, and half by those that live longer than 0.80 ps. These medians follow whichever modes still carry the heat, so more scattering can raise them. Those figures are of the mean over directions. In the worst one, half of the heat is carried by modes that hold 0.37% of the heat capacity, and the carriers' velocities have a median component that way of 0.73 km/s, and their lifetimes a median of 1.1 ps. In the best, those are 0.67%, 1.2 km/s and 0.74 ps.", "By frequency, in steps of 25 cm⁻¹ from zero, the shares of the heat are 59, 7, 13, 6, 1, 2, 3, 3 and 3%, with 4% above 225. By branch, counted from the lowest at each wavevector, the first 6 carry 20, 25, 8, 5, 2 and 1%, and the other 126 together 38%.", "These are the 8 modes with the largest shares of the heat on this mesh of 90 wavevectors, each with its number of equivalent wavevectors, its frequency, speed and lifetime, and their joint share: branch 2 at q = (1/5, 0, 0), ×2, 9 cm⁻¹, 2.4 km/s, 5.0 ps, 7.3%; branch 2 at q = (0, 1/3, 1/3), ×4, 14 cm⁻¹, 1.6 km/s, 2.7 ps, 5.0%; branch 3 at q = (1/5, 0, 0), ×2, 12 cm⁻¹, 2.1 km/s, 3.9 ps, 4.8%; branch 1 at q = (1/5, 1/3, −1/3), ×4, 14 cm⁻¹, 1.5 km/s, 2.4 ps, 3.4%; branch 2 at q = (1/5, 1/3, 0), ×4, 19 cm⁻¹, 2.4 km/s, 0.80 ps, 3.3%; branch 1 at q = (1/5, 1/3, 0), ×4, 11 cm⁻¹, 1.3 km/s, 2.0 ps, 2.4%; branch 2 at q = (2/5, 1/3, −1/3), ×4, 20 cm⁻¹, 1.7 km/s, 1.8 ps, 2.4%; branch 2 at q = (1/5, 0, −1/3), ×2, 13 cm⁻¹, 1.7 km/s, 2.6 ps, 2.4%. The modes nearest Γ also stand for the longer waves that the mesh misses, so their shares, and those of the lowest frequencies, depend on the mesh. The four-phonon rates are sampled at random, so the lifetime and share of a mode that is scattered mostly that way can be far off.", "It would be 16% higher without four-phonon scattering, the same with one isotope of each element, and the same by relaxation times. Tunnelling between modes gives 95% of it, or 1.2 W/(m K), which is left out of the shares of the heat above. In grains of 100 nm, whose walls scatter every phonon, it is 1.29 W/(m K), or 100% as much. That includes 1.2 W/(m K) of tunnelling, which was calculated again with the walls' scattering added to the modes' widths. Of the heat in those grains, tunnelling aside, half is carried below 20 cm⁻¹ and nine tenths below 173, and the lowest three branches carry 52%. With tunnelling, the conductivity within such a grain is 0.64 W/(m K) along a, 0.68 along b and 2.49 along c. Tunnelling isn't calculated again for the mean values without four-phonon scattering and with one isotope of each element, but is held at 1.2 W/(m K).", "By the fitted force constants, the lowest optical mode at Γ is 16 cm⁻¹, with 83% of its kinetic energy on Au (35% on Au3 and 34% on Au2); and the lowest mode of the waves that double the cell, at q = (1/2, 1/2, 1/2), is 12 cm⁻¹, with 70% of its kinetic energy on Au (30% on Au2 and 20% on Au3) and 12% on Zn. Under 40 cm⁻¹ the fit can be off by tens of cm⁻¹, and can hide a weak instability. A mode can be low because its atoms are heavy, so these shares needn't show which atom is held most loosely.", "At 600 K its phonons are strongly damped. Heat then also shifts their frequencies, which is left out, and can change the value by a third or more. The widths and the four-phonon share may be too high, and the conductivity too low, since the crystal has stiff bonds, with phonons up to 2261 cm⁻¹, and where such bonds swing, as in a molecular ion, this method can overstate four-phonon scattering.", "In its harmonic spectrum, by frozen waves, a mode at Γ or on the zone's boundary is too soft, beside the calculation's noise, to be sure of its frequency or that it's real.", "The remaining notes are on the crystal's structure and ground state.", "Another structure of this formula, one from the Materials Project in space group P6_422, lies 8 meV per atom below the crystal.", "The ground state's band edges weren't searched for again with spin–orbit coupling, so its gap with that may be too wide."]}, "run_times": {"this_property": ["Drawing of randomly displaced supercells: 8 s on 4 vCPUs (Intel Xeon).", "r²SCAN single point, 74 runs: from 10 s (176 atoms, 1 k-point) to 50 s (220 atoms, 2 k-points) on 16 vCPUs, summing to 34 min.", "r²SCAN DFPT permittivity and Born charges with their ground state (44 atoms, 16 k-points, further k-points of its own for the field's response): 89 s on 16 vCPUs (AMD EPYC).", "phono3py and FourPhonon, phonon Boltzmann transport with three-phonon scattering and randomly sampled four-phonon processes, after a fit of force constants to given forces (44 atoms, 90 three-phonon q-points): 18 min on 16 vCPUs (Intel Xeon).", "Together these used 14 vCPU-hours."]}}